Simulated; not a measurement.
{"formula": "Sr2Mg15Ag2", "space_group": "R-3m", "property": "optical response and colour of a metal", "method": {"name": "r²SCAN", "program": "dft", "known_error": "In our tests on 21 metals, its reflectance near 633 nm missed the measured one by 4 percentage points in the median, but by 19 to 28 in copper, TiN and AuAl₂, and in an earlier test by 38 in VN."}, "notes": ["The spectrum is that of independent particles, without local fields or spin–orbit coupling. The free electrons' damping isn't calculated, but taken as 0.1 eV. The transitions between bands are smeared by 0.1 eV, and their lifetimes, which would smooth peaks and dips, are left out.", "A reflectance is a flat surface's at normal incidence, and the colour is that of its mirror reflection in daylight. They and ε are means over polarisations. The film is free-standing and has that mean ε, and the sunlight is AM1.5G. The sphere is far smaller than the wavelength, and a value for a range is a mean over photon energy.", "The lowest plasmon is taken as the first energy at which ε₁ rises through zero with an ε₂ under 2, or under 5 if that zero is sharp. The strongest peak of energy loss can lie far higher. Over 8 eV ε₁ often grazes zero, so the plasmon can be many eV wide, and another zero could have counted. Its energy hasn't been tested against measurement."], "structure": {"cell": {"a": 10.351, "c": 15.195}, "sites": [["Sr", "6c", 0, 0, 0.3342], ["Mg", "9d", 0.5, 0, 0.5], ["Mg", "18f", 0.2899, 0, 0], ["Mg", "18h", 0.1648, 0.8352, 0.1803], ["Ag", "6c", 0, 0, 0.0973]], "relaxed_in": "r²SCAN", "starting_structure": "a calculated one from the Alexandria database"}, "values": {"unscreened_plasma_energy_of_free_electrons_eV": 4.17, "least_unscreened_plasma_energy_over_polarisations_eV": 3.73, "polarisation_of_plasmon_and_onset": "along c", "lowest_plasmon_eV": 9.85, "interband_onset_eV": null, "reflectance_percent": {"450 nm": 78, "550 nm": 78, "633 nm": 78, "650 nm": 78}, "permittivity_at_633_nm": {"ε1": -20, "ε2": 15}, "interband_ε2": {"0.5 eV": 114, "0.75 eV": 69, "1 eV": 38, "1.25 eV": 28, "1.5 eV": 28, "2 eV": 14, "3 eV": 4.8, "5 eV": 1.3}, "plasmonic_quality_−ε1/ε2_at_633_nm": 1.3, "colour_CIELAB": {"L*": 91, "a*": 0, "b*": 0, "C*": 0}, "sunlight_absorbed_by_an_opaque_piece_percent": 21, "daylight_through_a_10_nm_film_percent": 27, "width_of_hyperbolic_range_eV": 0.0, "absorption_of_a_small_sphere_in_water_um2_per_um3": {"400 to 700 nm": 13, "700 to 1350 nm": 3.1}, "mean_interband_ε2_from_800_to_2500_nm": 49}, "ground_state": {"method": "r²SCAN", "program": "dft", "energy_above_hull_meV_per_atom": 61, "magnetic_order": "none"}, "notes_on_the_results": {"notes": ["The free electrons' plasma energy is 4.17 eV (3.7 across c and 4.9 along c). The plasmon is given for light polarised along c, where the crystal conducts best. With the transitions between bands, the lowest plasmon lies at 9.85 eV, where that polarisation's ε₁ rises through zero and ε₂, with the free electrons' part, is 0.30.", "For light polarised along c, the ε₂ of the transitions between bands is already over 1 at 0.3 eV, the lowest energy that is looked at, so no onset is given. A clear window, in which it stays under 1 just above the plasmon, is looked for only where the plasmon lies under 5 eV.", "At 633 nm, depending on the polarisation, it reflects 76% across c and 82% along c, a contrast of 6 points.", "Between 0.5 and 5 eV, a small sphere of it in water absorbs with its most prominent peak at 4.91 eV, where its cross-section for each volume is 369 μm² per μm³ and ε is −3.1 + 1.3i for the polarisation that absorbs most. The sphere's plasmon needs ε₁ near −3.5 and a small ε₂."]}, "run_times": {"this_property": ["r²SCAN single point with independent-particle optics (19 atoms, 175 k-points, 246 bands, k·p interpolation between the k-points): 1.8 min on 16 vCPUs (Intel Xeon)."]}}